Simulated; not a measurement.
{"formula": "V14CrIr", "space_group": "Cmmm", "property": "Bader charges", "method": {"name": "r²SCAN, with Bader's analysis of the density", "program": "our DFT code", "known_error": "In our tests on over 100 crystals, our DFT code's and VASP's mean charges of an element differed by 0.01 e in the median, and by about 0.3 e at most, in perchlorates, where our DFT code's match a calculation with all the electrons."}, "notes": ["Sites are numbered by element in the order of the structure's list, and are given only where an element's atoms differ by 0.05 e or more.", "A Bader charge is not an oxidation state: in a salt it's usually smaller, and in an alloy it also counts how the atoms share the space.", "Our own script averages the atoms' charges, and gives any maximum of the density on a bond between two like atoms of a non-metal or metalloid to those atoms.", "Electrons between the atoms, as in an electride, count as an atom's unless the density has a maximum there.", "The values leave out spin–orbit coupling.", "The remaining notes are on the crystal's structure and ground state.", "r²SCAN puts the magnetic metals Cr, Fe and Co too low in energy beside many of their compounds, so one that has been made can seem unstable, most of all where that element is among its competing phases.", "r²SCAN can give a metal moments that are too large, or that the real one lacks, and can choose the wrong order."], "structure": {"cell": {"a": 5.934, "b": 8.425, "c": 8.423}, "sites": [["V", "2a", 0, 0, 0], ["V", "2b", 0.5, 0, 0], ["V", "4e", 0.25, 0.25, 0], ["V", "4f", 0.25, 0.25, 0.5], ["V", "8n", 0, 0.2507, 0.2478], ["V", "8o", 0.2551, 0, 0.2511], ["Cr", "2c", 0.5, 0, 0.5], ["Ir", "2d", 0, 0, 0.5]], "relaxed_in": "r²SCAN", "starting_structure": "a guess, made by putting other elements into another crystal's structure, and relaxing or resizing it with learned potentials"}, "values": {"mean_charges_e": {"V": 0.19, "Cr": -0.36, "Ir": -2.29}, "charges_of_unlike_sites_e": {"V1": 0.03, "V2": 0.03, "V3": 0.04, "V4": 0.52, "V5": 0.12, "V6": 0.25}, "mean_basin_volumes_Å3": {"V": 12.5, "Cr": 13.8, "Ir": 22.1}}, "ground_state": {"method": "r²SCAN", "program": "our DFT code", "energy_above_hull_meV_per_atom": 14, "magnetic_order": "ferrimagnetic"}, "run_times": {"this_property": ["Our DFT code, r²SCAN single point with Bader charges (16 atoms, 968 k-points, spin-polarised): 3.4 min on 16 vCPUs (AMD EPYC)."]}}